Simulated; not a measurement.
{"formula": "Ta3Se4S2", "space_group": "P3m1", "property": "Bader charges", "method": {"name": "r²SCAN+rVV10, with Bader's analysis of the density", "program": "our DFT code", "known_error": "In our tests on over 100 crystals, our DFT code's and VASP's mean charges of an element differed by 0.01 e in the median, and by about 0.3 e at most, in perchlorates, where our DFT code's match a calculation with all the electrons."}, "notes": ["Sites are numbered by element in the order of the structure's list, and are given only where an element's atoms differ by 0.05 e or more.", "A Bader charge is not an oxidation state: in a salt it's usually smaller, and in an alloy it also counts how the atoms share the space.", "Our own script averages the atoms' charges, and gives any maximum of the density on a bond between two like atoms of a non-metal or metalloid to those atoms.", "Electrons between the atoms, as in an electride, count as an atom's unless the density has a maximum there.", "The values leave out spin–orbit coupling.", "The remaining notes are on the crystal's structure and ground state.", "The magnetic orders were compared without spin–orbit coupling, which is strong on Ta, and can change which is lowest.", "r²SCAN+rVV10 can give a metal moments that are too large, or that the real one lacks, and can choose the wrong order."], "caution": "The crystal's structure or ground state is in some doubt; see the notes after the results.", "structure": {"cell": {"a": 3.409, "c": 19.702}, "sites": [["Ta", "1a", 0, 0, 0], ["Ta", "1a", 0, 0, 0.3467], ["Ta", "1b", "1/3", "2/3", 0.6676], ["Se", "1a", 0, 0, 0.5823], ["Se", "1a", 0, 0, 0.753], ["Se", "1b", "1/3", "2/3", 0.0853], ["Se", "1b", "1/3", "2/3", 0.9146], ["S", "1b", "1/3", "2/3", 0.269], ["S", "1b", "1/3", "2/3", 0.4245]], "relaxed_in": "r²SCAN+rVV10", "starting_structure": "a calculated one from the Alexandria database"}, "values": {"mean_charges_e": {"Ta": 1.71, "Se": -0.8, "S": -0.96}, "charges_of_unlike_sites_e": {"Ta1": 1.63, "Ta2": 1.88, "Ta3": 1.63}, "mean_basin_volumes_Å3": {"Ta": 13.5, "Se": 26.7, "S": 25.5}}, "ground_state": {"method": "r²SCAN+rVV10", "program": "our DFT code", "energy_above_hull_meV_per_atom": 21, "magnetic_order": "ferromagnetic", "kind_of_order_is_decided_in_this_method": false}, "notes_on_the_results": {"notes": ["The remaining notes are on the crystal's structure and ground state.", "The magnetic order is undecided, since the lowest states are too close to rank with confidence."]}, "run_times": {"this_property": ["Our DFT code, r²SCAN+rVV10 single point with Bader charges (9 atoms, 450 k-points, spin-polarised): 70 s on 16 vCPUs (AMD EPYC)."]}}